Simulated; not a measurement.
{"formula": "Pb2O3", "space_group": "P2_1/c", "property": "an insulator's gap by self-consistent GW, with excitons in the screening", "method": {"name": "QSGW with the vertex, starting from the crystal as relaxed in r²SCAN", "program": "VASP 6.6.1; our DFT code", "as_run": ["QSGW with the vertex, by VASP on top of our DFT code's G₀W₀, on the structure that r²SCAN relaxed in our DFT code, without spin–orbit coupling or phonons. Starting from HSE06, the levels and orbitals are iterated in both G and the screening, first plainly and then with the attraction between electrons and holes in the screening."], "by_quantity": ["band gap, least direct gap: QSGW with the vertex"], "in_general": "Quasiparticle self-consistent GW, with a vertex that adds the attraction between electrons and holes to its screening, and so removes most of plain QSGW's excess. A like method missed measured gaps by 0.3 eV on average over 101 crystals (Großmann and colleagues, 2025). Spin–orbit coupling and phonons, which both narrow gaps, are left out. Our DFT code calculates the first step and VASP the further cycles. Our own scripts extrapolate the first step in plane waves and k-points, add the cycles' change, corrected for their coarse mesh, and interpolate onto denser bands.", "caveats": ["The vertex's step is from 6 k-points, with 92 filled bands and 18 empty ones. The numerical error is about ±0.27 eV, its largest part from the vertex's bands and cycles."]}, "notes": ["QSGW with the vertex, by VASP on top of our DFT code's G₀W₀, on the structure that r²SCAN relaxed in our DFT code, without spin–orbit coupling or phonons. Starting from HSE06, the levels and orbitals are iterated in both G and the screening, first plainly and then with the attraction between electrons and holes in the screening.", "The attraction between electrons and holes makes the electrons screen more strongly, and that is what narrows the gap."], "values": {"band_gap_by_QSGW_with_the_vertex_in_eV": 2.53, "least_direct_gap_by_QSGW_with_the_vertex_in_eV": 2.67}, "structure": {"cell": {"a": 7.601, "b": 5.673, "c": 7.879, "beta": 113.02}, "sites": [["Pb", "4e", 0.0871, 0.2457, 0.1165], ["Pb", "4e", 0.3876, 0.7423, 0.8499], ["O", "4e", 0.0629, 0.0697, 0.3584], ["O", "4e", 0.1907, 0.5899, 0.551], ["O", "4e", 0.3677, 0.1272, 0.7621]], "relaxed_in": "r²SCAN", "starting_structure": "a calculated one from the Materials Project"}, "notes_on_the_results": {"notes": ["Band gap by QSGW with the vertex: 2.53 eV, indirect, from Γ to the zone-boundary point k = (0.5, 0, 0). The least direct gap is 2.67 eV, at the zone-boundary point k = (0.5, 0, 0). Here k is in the reciprocal axes of the conventional cell.", "Between the two edge states HSE06 gives a gap of 2.02 eV, one step of GW from it gives 2.54, QSGW gives 2.73 and QSGW with the vertex gives 2.53.", "Spin–orbit coupling changes r²SCAN's gap by under 0.02 eV, which isn't included."], "on_the_method": {"uncertainty_of_the_calculation": {"band gap": "0.27 eV"}}}, "run_times": {"this_calculation": ["Our DFT code, G₀W₀@HSE06 quasiparticle energies with their ground state (20 atoms, 8 k-points, 802 bands, 100 eV screening cutoff): 2.1 min on 4 vCPUs (AMD EPYC).", "Our DFT code, G₀W₀@HSE06 quasiparticle energies with their ground state (20 atoms, 24 k-points, 802 bands, 100 eV screening cutoff): 2.2 min on 16 vCPUs (Intel Xeon).", "Our DFT code, G₀W₀@r²SCAN quasiparticle energies with their ground state, 3 runs (20 atoms, 2 k-points): from 18 s (802 bands, 100 eV screening cutoff) to 64 s (1,629 bands, 165 eV screening cutoff) on 4 vCPUs (AMD EPYC), summing to 2.0 min.", "Our DFT code, G₀W₀@r²SCAN quasiparticle energies with their ground state (20 atoms, 2 k-points, 3,101 bands, 260 eV screening cutoff): 30 s on 16 vCPUs (AMD EPYC).", "Our DFT code, r²SCAN single point with band energies, 3 runs (20 atoms, 36 k-points): from 10 s (bands at 2 k-points) to 16 s (bands at 8 k-points) on 4 vCPUs (AMD EPYC), summing to 40 s.", "Our DFT code, r²SCAN+SOC single point with band energies (20 atoms, 36 k-points, with a search for the band edges over many further k-points): 13 s on 16 vCPUs (AMD EPYC)."]}}